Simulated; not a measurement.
{"formula": "DyCoSn", "space_group": "Pnma", "property": "Mössbauer parameters", "of": {"nucleus": "119Sn"}, "method": {"name": "r²SCAN", "program": "our DFT code", "known_error": "In our tests its isomer shifts missed 27 measured ones by 0.12 mm/s on average, and its splittings were typically a quarter off, and too large for tin(II)."}, "notes": ["The parameters are for atoms at rest. Velocities are for the γ ray of 23.87 keV. The splitting has the sign of eQVzz, for the excited level's tabulated quadrupole moment Q of −132 mb (Stone, IAEA, INDC(NDS)-0833, 2021).", "The hyperfine field rests on the calculated magnetic order, leaves out its orbital and dipolar parts, and isn't given as a value. At Sb in Pd₂MnSb it was 15% too large (Phys. Rev. C 13, OSTI 7362589).", "The isomer shift is against CaSnO₃ or SnO₂, from the density at the nucleus by a straight line that is fitted to the measured shifts of 27 sites. How well it ranks similar crystals hasn't been tested. Any hyperfine field from the 4f moments of Dy is left out.", "Spin–orbit coupling is left out, which can move the gradients at and beside Sn. In our tests it moved some heavy elements' by next to nothing, and Bi's in Bi₂Se₃ by over half.", "The gradients are those of the magnetic state, whose order, uneven filling of the orbitals or slight distortion can give a site a gradient or an asymmetry that the structure's symmetry forbids.", "The remaining notes are on the crystal's structure and ground state.", "Dy is calculated as trivalent, with its 4f electrons held in the core, so their moment and levels are left out. Its PAW file is pslibrary's, regenerated with an added f projector that was set by agreement with VASP.", "r²SCAN puts the magnetic metals Cr, Fe and Co too low in energy beside many of their compounds, so one that has been made can seem unstable, most of all where that element is among its competing phases.", "A non-collinear magnetic order, of which none was calculated, may be lower.", "The ground state's values with spin–orbit coupling are our DFT code's without it, plus the changes that VASP finds in r²SCAN, since our DFT code can't add it with our PAW files that hold 4f electrons in the core.", "r²SCAN can give a metal moments that are too large, or that the real one lacks, and can choose the wrong order."], "caution": "The crystal's structure or ground state is in some doubt; see the notes after the results.", "values": {"sites": {"Sn": {"isomer_shift_mm_per_s": 1.62, "quadrupole_splitting_mm_per_s": -0.47, "Vzz_1e21_V_per_m2": 5.3, "asymmetry": 0.61, "Vzz_axis": "at 82° to its shortest bond (to Co)", "contact_hyperfine_field_T": null}}}, "structure": {"cell": {"a": 7.344, "b": 4.584, "c": 7.437}, "sites": [["Dy", "4c", 0.024, 0.25, 0.2119], ["Co", "4c", 0.3429, 0.25, 0.9335], ["Sn", "4c", 0.2084, 0.25, 0.6026]], "relaxed_in": "r²SCAN", "starting_structure": "a calculated one from the Materials Project"}, "ground_state": {"method": "r²SCAN", "program": "our DFT code", "energy_above_hull_meV_per_atom": 51, "magnetic_order_without_4f_moments": "antiferromagnetic"}, "notes_on_the_results": {"notes": ["At Sn the calculation gives a contact hyperfine field of size 6.2 T.", "By Löwdin's projections, Sn's valence shell holds 1.35 s and 3.30 p electrons, of which the p orbital along the axis of Vzz holds 1.09 electrons, and the two across it 1.11 each on average. These counts move charge from anions to cations, so they compare only between sites with like neighbours, and to about 0.03 electron. In our tests an imbalance of under 0.2 electron followed the gradient poorly. In a few test crystals an s electron was worth about +3.6 mm/s of shift, and a p electron −0.4.", "The remaining notes are on the crystal's structure and ground state.", "Learned potentials relaxed some other structures of this formula and put them higher, and DFT didn't calculate them, so one may still be lower."]}, "run_times": {"this_property": ["Our DFT code, r²SCAN single point with electric field gradients, 2 runs (12 atoms, spin-polarised): 67 s (350 k-points) and 2.6 min (720 k-points) on 16 vCPUs (AMD EPYC).", "Our DFT code, r²SCAN single point (12 atoms, 350 k-points, spin-polarised): 81 s on 16 vCPUs (AMD EPYC).", "Together these used 81 vCPU-minutes."]}}